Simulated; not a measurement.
{"material": "Pd(001) on CaO(001) (rock salt structure)", "family": "metal films on oxides and halides", "design": {"metal": "Pd(001)", "substrate": "CaO(001)"}, "interface": "Pd(001) on CaO(001) (rock salt structure)", "metal_structure": "fcc", "model": "A clean film on a clean face, at 0 K. It is strained to a common cell with at least six of its atoms to a layer, and never to a smaller one or a multiple of that, even where the two lattices match, so it usually meets the face at many different sites. The work of adhesion is the work to part them, or twice the metal's surface energy if that is less. The contact angle follows from it by the Young–Dupré equation.", "method": "r²SCAN+rVV10 with PAW at 450 eV, in the DFT code. The learned potential PET-MAD searched for the face's reconstruction and the film's placing, and DFT relaxed the lowest that it found, with the ceramic's lower half held and the film's outer layers rigid. There is no dipole correction. Each material's crystal and surface energy, and an insulator's band edges, were calculated once beforehand, and aren't among this design's timed runs.", "check_against_measurements": {"summary": "The work of adhesion was compared with published wetting, mostly read at second hand (Harding 1970, Ogino 1973, Li 1992, Gladkikh 2015, and others). Nearly all is of liquid drops, whose works were divided by 0.78, the median ratio of the liquids' measured tensions to the calculated surface energies. On 46 pairs, changes were 0.73 J/m² off, against 0.84 for predicting none, but changes of substrate alone were no better than predicting none, and Fe, Co and Ni on silica came out about 1 J/m² too low. So the least change is supported only for a change of metal. A single contact angle, fitted to all pairs, does better, at 0.60. Pairs that reacted in the laboratory were left out, though some are allowed here, such as Ti on MgO. The angle was not scored, and the height and the barrier are unchecked. Three pairs that were found later, on Y₂O₃ and BaTiO₃, were missed by 0.4 to 0.6 J/m², and leave those figures nearly as they are. Only 16 of the listed crystals were compared, so the rest are unchecked, as are films of Sb, Bi and compounds.", "properties": {"work of adhesion": {"bar": "missed, with an error in a change of 0.73 J/m² where at most 0.45 was allowed, and 73% of signs right where 80% were needed", "least_change_taken_as_resolved": "0.8 J/m²"}}, "failed": {"a work of adhesion's change between two substrates": "an error in a change of 0.68 J/m², against a bar of 0.45 and 0.60 for predicting no change"}}, "known_limit": "The work to part is the strained film's, while the metal's surface energy is the unstrained one. The contact angle, the cap on the work of adhesion and any interface energy therefore mix the two, and may be biased where the strain changes the film's area by over 5%, as it does in this cell. The size of that bias wasn't calculated.", "work_of_adhesion_J_per_m2": 1.21, "work_to_part_J_per_m2": 1.21, "work_to_part_before_sides_relax_J_per_m2": 1.63, "work_to_part_by_PET_MAD_J_per_m2": 0.81, "contact_angle_degrees": 115, "metal_surface_energy_J_per_m2": 2.1, "ceramic_surface_energy_mean_of_both_faces_J_per_m2": 0.93, "first_layer_above_highest_ceramic_atom_angstrom": 2.48, "first_layer_to_nearest_ceramic_atom": {"Pd–Ca": {"least_angstrom": 2.81, "mean_angstrom": 2.92}, "Pd–O": {"least_angstrom": 2.26, "mean_angstrom": 2.88}}, "area_angstrom2": 57.1, "film_principal_strains": [-0.029, -0.029], "angle_as_laid_between_film_shortest_in_plane_bond_and_face_shortest_repeat_degrees": 18.4, "k_mesh": [4, 4, 1], "electron_barrier_with_HSE06_edges_eV": 2.95, "ceramic_HSE06_gap_on_its_mesh_eV": 5.31, "barrier_range_over_the_middle_atoms_eV": 0.38, "barrier_definition": "The bulk's HSE06 conduction edge, lined up on the electrostatic potential at the slab's middle atoms, less the slab's r²SCAN+rVV10 Fermi level. The range is the span of those atoms' line-ups. That span is between single sites of a thin, relaxed slab, and isn't the mean's error. In 101 test designs the innermost atoms alone moved the mean by at most about 0.25 eV.", "bulk_HSE06_and_r2SCAN_edges_seconds_on_16_CPUs": 8, "structure_relaxed_by_PET_MAD": {"cell_angstrom": [[3.38, 6.76, 0.0], [-6.76, 3.38, 0.0], [0.0, 0.0, 26.83]], "elements": ["Ca", "Ca", "Ca", "Ca", "Ca", "O", "O", "O", "O", "O", "Ca", "Ca", "Ca", "Ca", "Ca", "O", "O", "O", "O", "O", "Ca", "Ca", "Ca", "Ca", "Ca", "O", "O", "O", "O", "O", "Ca", "Ca", "Ca", "Ca", "Ca", "O", "O", "O", "O", "O", "Pd", "Pd", "Pd", "Pd", "Pd", "Pd", "Pd", "Pd", "Pd", "Pd", "Pd", "Pd", "Pd", "Pd", "Pd", "Pd", "Pd", "Pd", "Pd", "Pd", "Pd", "Pd", "Pd", "Pd", "Pd", "Pd", "Pd", "Pd", "Pd", "Pd", "Pd", "Pd"], "positions_angstrom": [[-1.69, 5.069, 5.5], [-1.69, 8.449, 5.5], [-5.07, 5.069, 5.5], [1.69, 5.069, 5.5], [-1.69, 1.689, 5.5], [-3.38, 6.759, 5.522], [-3.38, 10.139, 5.522], [0.0, 3.379, 5.522], [-0.0, 6.759, 5.522], [-3.38, 3.379, 5.522], [-3.38, 3.38, 7.859], [-3.38, 6.76, 7.859], [0.0, 0.0, 7.859], [-0.0, 3.38, 7.859], [-0.0, 6.76, 7.859], [-1.69, 5.07, 7.859], [-1.69, 8.45, 7.859], [-5.07, 5.07, 7.859], [1.69, 5.07, 7.859], [-1.69, 1.69, 7.859], [-1.679, 5.07, 10.272], [-1.687, 8.459, 10.272], [-5.069, 5.063, 10.272], [1.684, 5.072, 10.273], [-1.688, 1.691, 10.236], [-3.377, 6.763, 10.267], [3.392, 6.748, 10.27], [0.017, 3.392, 10.27], [-0.012, 6.752, 10.27], [-3.387, 3.397, 10.27], [-3.334, 3.36, 12.698], [-3.375, 6.763, 12.628], [-6.8, 3.405, 12.7], [-0.019, 3.338, 12.702], [0.026, 6.806, 12.699], [-1.668, 5.117, 12.675], [-1.727, 8.47, 12.674], [-5.021, 5.058, 12.677], [1.681, 5.03, 12.677], [-1.686, 1.694, 12.475], [2.773, 10.025, 15.45], [3.269, 7.401, 15.446], [-1.252, 11.999, 14.899], [0.15, 9.516, 15.444], [0.649, 6.893, 15.443], [5.254, 11.415, 14.897], [-2.09, 8.291, 14.894], [1.535, 12.254, 14.893], [3.398, 11.839, 17.315], [4.356, 9.296, 17.369], [0.018, 13.53, 16.913], [0.868, 11.106, 17.365], [1.707, 8.458, 17.422], [2.546, 5.813, 17.366], [-1.672, 10.146, 17.311], [-0.938, 7.618, 17.365], [2.552, 10.149, 19.384], [3.397, 7.614, 19.384], [-0.828, 11.838, 19.384], [0.017, 9.304, 19.384], [0.862, 6.769, 19.384], [5.087, 10.994, 19.384], [-2.518, 8.459, 19.384], [1.707, 12.683, 19.384], [3.397, 11.838, 21.33], [4.242, 9.304, 21.33], [0.017, 13.528, 21.33], [0.862, 10.994, 21.33], [1.707, 8.459, 21.33], [2.552, 5.924, 21.33], [-1.672, 10.149, 21.33], [-0.828, 7.614, 21.33]]}, "structure_relaxed_by_DFT": {"cell_angstrom": [[3.38, 6.76, 0.0], [-6.76, 3.38, 0.0], [0.0, 0.0, 26.83]], "elements": ["Ca", "Ca", "Ca", "Ca", "Ca", "O", "O", "O", "O", "O", "Ca", "Ca", "Ca", "Ca", "Ca", "O", "O", "O", "O", "O", "Ca", "Ca", "Ca", "Ca", "Ca", "O", "O", "O", "O", "O", "Ca", "Ca", "Ca", "Ca", "Ca", "O", "O", "O", "O", "O", "Pd", "Pd", "Pd", "Pd", "Pd", "Pd", "Pd", "Pd", "Pd", "Pd", "Pd", "Pd", "Pd", "Pd", "Pd", "Pd", "Pd", "Pd", "Pd", "Pd", "Pd", "Pd", "Pd", "Pd", "Pd", "Pd", "Pd", "Pd", "Pd", "Pd", "Pd", "Pd"], "positions_angstrom": [[-1.69, 5.069, 5.5], [-1.69, 8.449, 5.5], [-5.07, 5.069, 5.5], [1.69, 5.069, 5.5], [-1.69, 1.689, 5.5], [-3.38, 6.759, 5.522], [-3.38, 10.139, 5.522], [0.0, 3.379, 5.522], [0.0, 6.759, 5.522], [-3.38, 3.379, 5.522], [-3.38, 3.38, 7.859], [-3.38, 6.76, 7.859], [0.0, 0.0, 7.859], [0.0, 3.38, 7.859], [0.0, 6.76, 7.859], [-1.69, 5.07, 7.859], [-1.69, 8.45, 7.859], [-5.07, 5.07, 7.859], [1.69, 5.07, 7.859], [-1.69, 1.69, 7.859], [-1.681, 5.07, 10.253], [-1.688, 8.457, 10.252], [-5.068, 5.064, 10.253], [1.685, 5.071, 10.253], [-1.688, 1.691, 10.225], [-3.378, 6.76, 10.273], [3.39, 6.747, 10.278], [0.015, 3.389, 10.278], [-0.011, 6.752, 10.277], [-3.387, 3.394, 10.277], [-3.34, 3.362, 12.663], [-3.376, 6.762, 12.613], [-6.794, 3.402, 12.664], [-0.017, 3.344, 12.664], [0.023, 6.798, 12.663], [-1.671, 5.111, 12.65], [-1.726, 8.466, 12.65], [-5.026, 5.057, 12.65], [1.679, 5.032, 12.65], [-1.687, 1.691, 12.467], [2.769, 10.017, 15.413], [3.262, 7.391, 15.41], [-1.244, 11.976, 14.877], [0.143, 9.522, 15.411], [0.638, 6.896, 15.408], [5.222, 11.4, 14.877], [-2.113, 8.315, 14.876], [1.558, 12.269, 14.876], [3.395, 11.838, 17.264], [4.345, 9.3, 17.325], [0.015, 13.524, 16.867], [0.864, 11.096, 17.326], [1.705, 8.455, 17.365], [2.548, 5.814, 17.323], [-1.675, 10.148, 17.263], [-0.937, 7.616, 17.323], [2.551, 10.147, 19.316], [3.396, 7.612, 19.316], [-0.828, 11.837, 19.316], [0.016, 9.302, 19.316], [0.861, 6.768, 19.316], [5.086, 10.992, 19.316], [-2.518, 8.457, 19.316], [1.706, 12.682, 19.316], [3.396, 11.837, 21.262], [4.241, 9.302, 21.262], [0.016, 13.527, 21.262], [0.861, 10.992, 21.262], [1.706, 8.457, 21.262], [2.551, 5.923, 21.262], [-1.673, 10.147, 21.262], [-0.828, 7.612, 21.262]]}, "run_times": ["search of a film's placings with PET-MAD (72 atoms): 47 s on 16 vCPUs (AMD EPYC).", "r²SCAN+rVV10 relaxation of a slab, 5 runs (32 to 72 atoms): 42 to 322 s each on 16 vCPUs (AMD EPYC, Intel Xeon).", "r²SCAN+rVV10 levels of a slab (72 atoms): 53 s on 16 vCPUs (AMD EPYC)."]}